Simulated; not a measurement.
{"material": "amorphous Ga₀.₉Sn₀.₁O₁.₅₅ on 4H-SiC", "family": "amorphous insulators on GaN and silicon carbide", "design": {"channel": "4H-SiC", "host": "Ga", "guest": "Sn", "share": 0.1, "nitrogen": 0}, "what": "one periodic stack of amorphous Ga₀.₉Sn₀.₁O₁.₅₅ and 4H-SiC(0001), with two interfaces", "formula": "Ga40Sn4C120H24O80Si120", "method": "Quenched from the melt with the learned potential PET-MAD, and partly relaxed in r²SCAN with the channel's inner planes held. The barriers use this stack's line-up, HSE06 edges for the channel, and dielectric-dependent PBE0 edges for the vibrating glass. The channel is two mirrored halves, whose backs are capped with hydrogen and face each other across a gap.", "check_against_measurements": {"summary": "Barriers for holes were compared with 18 photoemission values from three groups, mostly of simple oxides on GaN. A change of insulator within one group's values was 0.63 eV off, against 1.03 eV for predicting no change, but among the metal oxides alone it was hardly better than predicting no change. Barriers for electrons failed the same check (1.6 eV off, no better than no change), and oxynitrides, the interface's own dipole and the other properties are unchecked.", "properties": {"barrier for holes": {"bar": "missed, with an error in a change of 0.63 eV, where 0.5 was allowed and predicting no change gives 1.03", "least_change_taken_as_resolved": "0.65 eV"}}, "failed": {"barrier for electrons": "an error in a change of 1.63 eV, against a bar of 0.50 and 1.60 for predicting no change"}}, "known_limit": "Against 12 measured cases on GaN and SiC, ten of this method's conduction edges were within about 0.8 eV, as often high as low. MgO's was about 3 eV too low, and that of an oxide of Al and Ti 1.5 eV too high. So a change in the barrier for electrons between insulators was no better than predicting none.", "caveats": ["By our own rule, a cell is partly crystallised if its cations' strongest Bragg peak is over half a perfect crystal's. Glassy ones have 0.15 to 0.4 of it, and some lie between.", "The hybrid's gaps of these glasses can miss those of real films by about 2 eV either way. Silica's is 9.9 eV against a measured 8.9 (Afanas'ev and Stesmans, 2000), and MgO's barriers on GaN are 2.3 eV for holes and 0.1 for electrons, against a measured 1.2 and 2.8 (Supardan and colleagues, 2019)."], "quench_ps": 14.7, "partly_crystallised": false, "strongest_bragg_peak_of_the_cations": 0.354, "barriers_ev": {"electrons": -1.362, "holes": 2.563}, "r2scan_gap_at_one_k_point_ev": 1.562, "largest_force_left_ev_angstrom": 0.076, "structure_from_learned_potential": {"lattice_angstrom": [[9.228, 5.328, 0.0], [-9.228, 5.328, 0.0], [0.0, 0.0, 44.867]], "sites_fractional": [["Si", 0.0012, 0.4983, 0.6095], ["Si", 0.1655, 0.8269, 0.61], ["Si", 0.0025, 0.9933, 0.6139], ["Si", 0.1656, 0.3351, 0.6121], ["Si", 0.3354, 0.666, 0.6104], ["Si", 0.3329, 0.1649, 0.6111], ["Si", 0.498, 0.4963, 0.6108], ["Si", 0.6689, 0.831, 0.6113], ["Si", 0.4994, 0.9991, 0.6113], ["Si", 0.6655, 0.3302, 0.6117], ["Si", 0.8318, 0.6616, 0.6107], ["Si", 0.8299, 0.1618, 0.6123], ["C", 0.1678, 0.6636, 0.5957], ["C", 0.3322, 0.9972, 0.597], ["C", 0.1652, 0.1649, 0.5986], ["C", 0.3336, 0.4986, 0.5966], ["C", 0.5029, 0.8343, 0.5972], ["C", 0.5, 0.3307, 0.597], ["C", 0.6664, 0.6636, 0.5969], ["C", 0.8366, 0.9977, 0.5983], ["C", 0.665, 0.1647, 0.5972], ["C", 0.8321, 0.4964, 0.597], ["C", 0.9989, 0.8285, 0.5971], ["C", 0.9968, 0.3293, 0.5971], ["Si", 0.1669, 0.6661, 0.5543], ["Si", 0.3333, 0.9996, 0.5549], ["Si", 0.1658, 0.1662, 0.5558], ["Si", 0.3332, 0.4996, 0.5549], ["Si", 0.5008, 0.8339, 0.555], ["Si", 0.5, 0.3328, 0.555], ["Si", 0.6666, 0.6663, 0.5549], ["Si", 0.8345, 0.9998, 0.5557], ["Si", 0.6663, 0.1663, 0.5551], ["Si", 0.8328, 0.4992, 0.5548], ["Si", 0.9995, 0.8328, 0.555], ["Si", 0.9993, 0.3322, 0.5551], ["C", 0.1667, 0.5, 0.5408], ["C", 0.3333, 0.8333, 0.5408], ["C", 0.1667, 1.0, 0.5408], ["C", 0.3333, 0.3333, 0.5408], ["C", 0.5, 0.6667, 0.5408], ["C", 0.5, 0.1667, 0.5408], ["C", 0.6667, 0.5, 0.5408], ["C", 0.8333, 0.8333, 0.5408], ["C", 0.6667, 1.0, 0.5408], ["C", 0.8333, 0.3333, 0.5408], ["C", 0.0, 0.6667, 0.5408], ["C", 0.0, 0.1667, 0.5408], ["Si", 0.1667, 0.5, 0.4986], ["Si", 0.3333, 0.8333, 0.4986], ["Si", 0.1667, 1.0, 0.4986], ["Si", 0.3333, 0.3333, 0.4986], ["Si", 0.5, 0.6667, 0.4986], ["Si", 0.5, 0.1667, 0.4986], ["Si", 0.6667, 0.5, 0.4986], ["Si", 0.8333, 0.8333, 0.4986], ["Si", 0.6667, 1.0, 0.4986], ["Si", 0.8333, 0.3333, 0.4986], ["Si", 0.0, 0.6667, 0.4986], ["Si", 0.0, 0.1667, 0.4986], ["C", 0.1667, 0.6667, 0.4845], ["C", 0.3333, 0.0, 0.4845], ["C", 0.1667, 0.1667, 0.4845], ["C", 0.3333, 0.5, 0.4845], ["C", 0.5, 0.8333, 0.4845], ["C", 0.5, 0.3333, 0.4845], ["C", 0.6667, 0.6667, 0.4845], ["C", 0.8333, 0.0, 0.4845], ["C", 0.6667, 0.1667, 0.4845], ["C", 0.8333, 0.5, 0.4845], ["C", 0.0, 0.8333, 0.4845], ["C", 0.0, 0.3333, 0.4845], ["Si", 0.1667, 0.6667, 0.4424], ["Si", 0.3333, 0.0, 0.4424], ["Si", 0.1667, 0.1667, 0.4424], ["Si", 0.3333, 0.5, 0.4424], ["Si", 0.5, 0.8333, 0.4424], ["Si", 0.5, 0.3333, 0.4424], ["Si", 0.6667, 0.6667, 0.4424], ["Si", 0.8333, 0.0, 0.4424], ["Si", 0.6667, 0.1667, 0.4424], ["Si", 0.8333, 0.5, 0.4424], ["Si", 0.0, 0.8333, 0.4424], ["Si", 0.0, 0.3333, 0.4424], ["C", 1.0, 0.5, 0.4285], ["C", 0.1667, 0.8333, 0.4285], ["C", 0.0, 0.0, 0.4285], ["C", 0.1667, 0.3333, 0.4285], ["C", 0.3333, 0.6667, 0.4285], ["C", 0.3333, 0.1667, 0.4285], ["C", 0.5, 0.5, 0.4285], ["C", 0.6667, 0.8333, 0.4285], ["C", 0.5, 1.0, 0.4285], ["C", 0.6667, 0.3333, 0.4285], ["C", 0.8333, 0.6667, 0.4285], ["C", 0.8333, 0.1667, 0.4285], ["Si", 1.0, 0.5, 0.3863], ["Si", 0.1667, 0.8333, 0.3863], ["Si", 0.0, 0.0, 0.3863], ["Si", 0.1667, 0.3333, 0.3863], ["Si", 0.3333, 0.6667, 0.3863], ["Si", 0.3333, 0.1667, 0.3863], ["Si", 0.5, 0.5, 0.3863], ["Si", 0.6667, 0.8333, 0.3863], ["Si", 0.5, 1.0, 0.3863], ["Si", 0.6667, 0.3333, 0.3863], ["Si", 0.8333, 0.6667, 0.3863], ["Si", 0.8333, 0.1667, 0.3863], ["C", 0.1667, 0.6667, 0.3723], ["C", 0.3333, 0.0, 0.3723], ["C", 0.1667, 0.1667, 0.3723], ["C", 0.3333, 0.5, 0.3723], ["C", 0.5, 0.8333, 0.3723], ["C", 0.5, 0.3333, 0.3723], ["C", 0.6667, 0.6667, 0.3723], ["C", 0.8333, 0.0, 0.3723], ["C", 0.6667, 0.1667, 0.3723], ["C", 0.8333, 0.5, 0.3723], ["C", 0.0, 0.8333, 0.3723], ["C", 0.0, 0.3333, 0.3723], ["H", 0.1667, 0.6667, 0.3484], ["H", 0.3333, 0.0, 0.3484], ["H", 0.1667, 0.1667, 0.3484], ["H", 0.3333, 0.5, 0.3484], ["H", 0.5, 0.8333, 0.3484], ["H", 0.5, 0.3333, 0.3484], ["H", 0.6667, 0.6667, 0.3484], ["H", 0.8333, 0.0, 0.3484], ["H", 0.6667, 0.1667, 0.3484], ["H", 0.8333, 0.5, 0.3484], ["H", 0.0, 0.8333, 0.3484], ["H", 0.0, 0.3333, 0.3484], ["Si", 0.002, 0.5039, 0.0003], ["Si", 0.1668, 0.8378, 0.0014], ["Si", 0.0006, 0.0039, 0.9995], ["Si", 0.1677, 0.3383, 0.0006], ["Si", 0.3321, 0.669, 0.0009], ["Si", 0.3318, 0.1681, 0.9995], ["Si", 0.5007, 0.5054, 0.9994], ["Si", 0.6619, 0.834, 0.9994], ["Si", 0.5011, 0.0048, 0.0011], ["Si", 0.6667, 0.3344, 0.9988], ["Si", 0.8333, 0.6738, 0.9999], ["Si", 0.8343, 0.1735, 0.9992], ["C", 0.1669, 0.6702, 0.0146], ["C", 0.3341, 0.0041, 0.0145], ["C", 0.1663, 0.1705, 0.0138], ["C", 0.334, 0.5033, 0.0141], ["C", 0.4982, 0.8356, 0.0143], ["C", 0.4995, 0.3368, 0.0128], ["C", 0.6657, 0.6697, 0.0141], ["C", 0.8315, 0.0025, 0.0124], ["C", 0.668, 0.1698, 0.0145], ["C", 0.8338, 0.5045, 0.0129], ["C", 0.9999, 0.8377, 0.0144], ["C", 0.001, 0.3367, 0.0142], ["Si", 0.1667, 0.6672, 0.0564], ["Si", 0.3336, 0.001, 0.0563], ["Si", 0.1666, 0.1673, 0.056], ["Si", 0.3336, 0.5004, 0.0562], ["Si", 0.4998, 0.8337, 0.0562], ["Si", 0.5, 0.334, 0.0554], ["Si", 0.6664, 0.667, 0.056], ["Si", 0.8328, 0.0004, 0.0554], ["Si", 0.6671, 0.1673, 0.0561], ["Si", 0.8332, 0.5007, 0.0555], ["Si", 0.9997, 0.834, 0.0562], ["Si", 0.9999, 0.3336, 0.0562], ["C", 0.1667, 0.5, 0.07], ["C", 0.3333, 0.8333, 0.07], ["C", 0.1667, 1.0, 0.07], ["C", 0.3333, 0.3333, 0.07], ["C", 0.5, 0.6667, 0.07], ["C", 0.5, 0.1667, 0.07], ["C", 0.6667, 0.5, 0.07], ["C", 0.8333, 0.8333, 0.07], ["C", 0.6667, 1.0, 0.07], ["C", 0.8333, 0.3333, 0.07], ["C", 0.0, 0.6667, 0.07], ["C", 0.0, 0.1667, 0.07], ["Si", 0.1667, 0.5, 0.1122], ["Si", 0.3333, 0.8333, 0.1122], ["Si", 0.1667, 1.0, 0.1122], ["Si", 0.3333, 0.3333, 0.1122], ["Si", 0.5, 0.6667, 0.1122], ["Si", 0.5, 0.1667, 0.1122], ["Si", 0.6667, 0.5, 0.1122], ["Si", 0.8333, 0.8333, 0.1122], ["Si", 0.6667, 1.0, 0.1122], ["Si", 0.8333, 0.3333, 0.1122], ["Si", 0.0, 0.6667, 0.1122], ["Si", 0.0, 0.1667, 0.1122], ["C", 0.1667, 0.6667, 0.1263], ["C", 0.3333, 0.0, 0.1263], ["C", 0.1667, 0.1667, 0.1263], ["C", 0.3333, 0.5, 0.1263], ["C", 0.5, 0.8333, 0.1263], ["C", 0.5, 0.3333, 0.1263], ["C", 0.6667, 0.6667, 0.1263], ["C", 0.8333, 0.0, 0.1263], ["C", 0.6667, 0.1667, 0.1263], ["C", 0.8333, 0.5, 0.1263], ["C", 0.0, 0.8333, 0.1263], ["C", 0.0, 0.3333, 0.1263], ["Si", 0.1667, 0.6667, 0.1684], ["Si", 0.3333, 0.0, 0.1684], ["Si", 0.1667, 0.1667, 0.1684], ["Si", 0.3333, 0.5, 0.1684], ["Si", 0.5, 0.8333, 0.1684], ["Si", 0.5, 0.3333, 0.1684], ["Si", 0.6667, 0.6667, 0.1684], ["Si", 0.8333, 0.0, 0.1684], ["Si", 0.6667, 0.1667, 0.1684], ["Si", 0.8333, 0.5, 0.1684], ["Si", 0.0, 0.8333, 0.1684], ["Si", 0.0, 0.3333, 0.1684], ["C", 1.0, 0.5, 0.1823], ["C", 0.1667, 0.8333, 0.1823], ["C", 0.0, 0.0, 0.1823], ["C", 0.1667, 0.3333, 0.1823], ["C", 0.3333, 0.6667, 0.1823], ["C", 0.3333, 0.1667, 0.1823], ["C", 0.5, 0.5, 0.1823], ["C", 0.6667, 0.8333, 0.1823], ["C", 0.5, 1.0, 0.1823], ["C", 0.6667, 0.3333, 0.1823], ["C", 0.8333, 0.6667, 0.1823], ["C", 0.8333, 0.1667, 0.1823], ["Si", 1.0, 0.5, 0.2245], ["Si", 0.1667, 0.8333, 0.2245], ["Si", 0.0, 0.0, 0.2245], ["Si", 0.1667, 0.3333, 0.2245], ["Si", 0.3333, 0.6667, 0.2245], ["Si", 0.3333, 0.1667, 0.2245], ["Si", 0.5, 0.5, 0.2245], ["Si", 0.6667, 0.8333, 0.2245], ["Si", 0.5, 1.0, 0.2245], ["Si", 0.6667, 0.3333, 0.2245], ["Si", 0.8333, 0.6667, 0.2245], ["Si", 0.8333, 0.1667, 0.2245], ["C", 0.1667, 0.6667, 0.2385], ["C", 0.3333, 0.0, 0.2385], ["C", 0.1667, 0.1667, 0.2385], ["C", 0.3333, 0.5, 0.2385], ["C", 0.5, 0.8333, 0.2385], ["C", 0.5, 0.3333, 0.2385], ["C", 0.6667, 0.6667, 0.2385], ["C", 0.8333, 0.0, 0.2385], ["C", 0.6667, 0.1667, 0.2385], ["C", 0.8333, 0.5, 0.2385], ["C", 0.0, 0.8333, 0.2385], ["C", 0.0, 0.3333, 0.2385], ["H", 0.1667, 0.6667, 0.2624], ["H", 0.3333, 0.0, 0.2624], ["H", 0.1667, 0.1667, 0.2624], ["H", 0.3333, 0.5, 0.2624], ["H", 0.5, 0.8333, 0.2624], ["H", 0.5, 0.3333, 0.2624], ["H", 0.6667, 0.6667, 0.2624], ["H", 0.8333, 0.0, 0.2624], ["H", 0.6667, 0.1667, 0.2624], ["H", 0.8333, 0.5, 0.2624], ["H", 0.0, 0.8333, 0.2624], ["H", 0.0, 0.3333, 0.2624], ["Ga", 0.5327, 0.7853, 0.7301], ["Ga", 0.9617, 0.0966, 0.7907], ["O", 0.3762, 0.8763, 0.803], ["O", 0.989, 0.6731, 0.7019], ["Ga", 0.8935, 0.5864, 0.8289], ["Ga", 0.3265, 0.0143, 0.9327], ["O", 0.8872, 0.7317, 0.7632], ["O", 0.6369, 0.8172, 0.9629], ["O", 0.6739, 0.825, 0.6478], ["O", 0.5013, 0.4947, 0.6472], ["Ga", 0.9893, 0.3442, 0.9368], ["O", 0.6909, 0.4896, 0.7007], ["O", 0.8295, 0.6978, 0.9637], ["O", 0.2853, 0.5541, 0.8051], ["O", 0.6251, 0.1684, 0.7], ["O", 0.6689, 0.5198, 0.913], ["Sn", 0.0808, 0.8744, 0.6792], ["O", 0.3283, 0.8437, 0.9217], ["O", 0.0228, 0.5088, 0.964], ["Ga", 0.1969, 0.1303, 0.7387], ["O", 0.5388, 0.8684, 0.6934], ["O", 0.6039, 0.7768, 0.8083], ["O", 0.8143, 0.1545, 0.6481], ["O", 0.4992, 0.5934, 0.7063], ["Ga", 0.4982, 0.8519, 0.9386], ["Sn", 0.8422, 0.4831, 0.6749], ["O", 0.8891, 0.9153, 0.8074], ["Ga", 0.3553, 0.8129, 0.6738], ["Ga", 0.3525, 0.1928, 0.8434], ["Ga", 0.0504, 0.2089, 0.8744], ["Ga", 0.7346, 0.7384, 0.7861], ["O", 0.1984, 0.2281, 0.8487], ["O", 0.8043, 0.11, 0.8078], ["Ga", 0.9866, 0.8533, 0.9348], ["O", 0.3306, 0.3458, 0.9175], ["Ga", 0.7591, 0.9517, 0.8968], ["O", 0.7368, 0.6202, 0.8263], ["Ga", 0.6912, 0.0456, 0.6778], ["O", 0.6654, 0.3239, 0.9634], ["O", 0.3074, 0.014, 0.8519], ["O", 0.5047, 0.1891, 0.7626], ["O", 0.1584, 0.0111, 0.9174], ["O", 0.6544, 0.0129, 0.9187], ["Ga", 0.231, 0.4631, 0.7677], ["Ga", 0.9679, 0.2785, 0.7249], ["O", 0.4755, 0.678, 0.9144], ["O", 0.3904, 0.6575, 0.7556], ["O", 0.0632, 0.9811, 0.7141], ["O", 0.1738, 0.3458, 0.9631], ["Ga", 0.7619, 0.6272, 0.731], ["O", 0.1651, 0.8117, 0.6463], ["O", 0.2137, 0.0208, 0.7716], ["O", 0.361, 0.2322, 0.7094], ["O", 0.328, 0.6647, 0.9636], ["O", 0.3337, 0.165, 0.6474], ["Ga", 0.335, 0.5079, 0.9372], ["Ga", 0.7478, 0.9422, 0.8315], ["O", 0.6664, 0.3309, 0.649], ["Ga", 0.1694, 0.1753, 0.9377], ["O", 0.0852, 0.3868, 0.8584], ["O", 0.235, 0.6425, 0.6967], ["O", 0.0032, 0.5054, 0.6462], ["Ga", 0.3618, 0.9645, 0.766], ["Ga", 0.2545, 0.8431, 0.8354], ["Sn", 0.452, 0.1512, 0.6788], ["O", 0.0685, 0.7534, 0.8167], ["O", 0.0776, 0.3007, 0.7975], ["Ga", 0.446, 0.6991, 0.8727], ["O", 0.0117, 0.0101, 0.963], ["Ga", 0.6682, 0.672, 0.9387], ["O", 0.1661, 0.3541, 0.6476], ["Ga", 0.1349, 0.4658, 0.6741], ["Ga", 0.4897, 0.3525, 0.7717], ["O", 0.6254, 0.5428, 0.7634], ["Ga", 0.2314, 0.4064, 0.8319], ["Ga", 0.3538, 0.4052, 0.7105], ["O", 0.4965, 0.0019, 0.6488], ["O", 0.4968, 0.1716, 0.9171], ["Ga", 0.1592, 0.6841, 0.9398], ["O", 0.1639, 0.8368, 0.965], ["O", 0.5043, 0.0065, 0.9645], ["O", 0.5008, 0.5249, 0.9624], ["O", 0.8346, 0.3459, 0.9151], ["O", 0.0317, 0.2095, 0.9154], ["O", 0.4172, 0.5324, 0.8541], ["O", 0.1626, 0.3536, 0.7066], ["Ga", 0.8736, 0.9538, 0.7238], ["O", 0.8424, 0.4273, 0.8077], ["O", 0.0754, 0.4656, 0.7507], ["Ga", 0.6339, 0.1481, 0.7414], ["O", 0.1884, 0.7785, 0.7543], ["O", 0.8017, 0.7758, 0.7018], ["O", 0.9506, 0.4031, 0.6974], ["O", 0.2998, 0.9461, 0.6931], ["O", 0.8223, 0.6466, 0.6482], ["O", 0.9391, 0.5594, 0.8684], ["Ga", 0.1058, 0.5496, 0.8762], ["Ga", 0.8435, 0.5226, 0.9067], ["O", 0.4365, 0.34, 0.8119], ["O", 0.8205, 0.2443, 0.7543], ["O", 0.6219, 0.8574, 0.8653], ["O", 0.5125, 0.3348, 0.8657], ["O", 0.8363, 0.0896, 0.707], ["O", 0.0116, 0.1177, 0.751], ["O", 0.3352, 0.6714, 0.6462], ["O", 0.5156, 0.9524, 0.7498], ["O", 0.8808, 0.0471, 0.8653], ["O", 0.812, 0.8285, 0.9154], ["Ga", 0.8903, 0.3045, 0.7933], ["O", 0.7119, 0.8389, 0.7498], ["Ga", 0.4977, 0.3406, 0.9071], ["Ga", 0.1134, 0.6282, 0.7266], ["Ga", 0.5563, 0.4898, 0.8396], ["O", 0.315, 0.1536, 0.9633], ["O", 0.8418, 0.1972, 0.9629], ["Sn", 0.6458, 0.6536, 0.672], ["Ga", 0.6687, 0.1883, 0.9364], ["Ga", 0.0699, 0.8203, 0.7774], ["O", 0.3143, 0.3436, 0.7546], ["Ga", 0.4297, 0.7405, 0.7932], ["O", 0.0018, 0.6914, 0.9206], ["O", 0.0095, 0.9717, 0.65], ["O", 0.154, 0.5236, 0.9158], ["O", 0.2757, 0.7086, 0.861]]}, "structure_after_r2scan": {"lattice_angstrom": [[9.228, 5.328, 0.0], [-9.228, 5.328, 0.0], [0.0, 0.0, 44.867]], "sites_fractional": [["Si", 0.0011, 0.4977, 0.6091], ["Si", 0.1654, 0.8262, 0.6097], ["Si", 0.0025, 0.9931, 0.6136], ["Si", 0.1655, 0.3346, 0.6118], ["Si", 0.3351, 0.6653, 0.6101], ["Si", 0.3325, 0.1643, 0.6108], ["Si", 0.4977, 0.4956, 0.6106], ["Si", 0.6688, 0.8308, 0.611], ["Si", 0.4992, 0.9982, 0.6108], ["Si", 0.6648, 0.329, 0.6112], ["Si", 0.8318, 0.661, 0.6103], ["Si", 0.8299, 0.1613, 0.6119], ["C", 0.1677, 0.663, 0.5956], ["C", 0.3319, 0.9966, 0.597], ["C", 0.1651, 0.1646, 0.5986], ["C", 0.3335, 0.498, 0.5966], ["C", 0.5026, 0.8335, 0.5971], ["C", 0.4996, 0.3301, 0.597], ["C", 0.6663, 0.6632, 0.5969], ["C", 0.8365, 0.9974, 0.5982], ["C", 0.6648, 0.1638, 0.5971], ["C", 0.8319, 0.4958, 0.5969], ["C", 0.9988, 0.8279, 0.5971], ["C", 0.9968, 0.3288, 0.597], ["Si", 0.1669, 0.666, 0.5542], ["Si", 0.3332, 0.9994, 0.5548], ["Si", 0.1658, 0.1662, 0.5556], ["Si", 0.3332, 0.4995, 0.5548], ["Si", 0.5007, 0.8338, 0.5549], ["Si", 0.4998, 0.3326, 0.5548], ["Si", 0.6666, 0.6663, 0.5548], ["Si", 0.8345, 0.9998, 0.5555], ["Si", 0.6662, 0.1662, 0.5549], ["Si", 0.8327, 0.499, 0.5546], ["Si", 0.9995, 0.8325, 0.5549], ["Si", 0.9992, 0.332, 0.555], ["C", 0.1667, 0.5, 0.5408], ["C", 0.3333, 0.8333, 0.5408], ["C", 0.1667, 1.0, 0.5408], ["C", 0.3333, 0.3333, 0.5408], ["C", 0.5, 0.6667, 0.5408], ["C", 0.5, 0.1667, 0.5408], ["C", 0.6667, 0.5, 0.5408], ["C", 0.8333, 0.8333, 0.5408], ["C", 0.6667, 1.0, 0.5408], ["C", 0.8333, 0.3333, 0.5408], ["C", 0.0, 0.6667, 0.5408], ["C", 0.0, 0.1667, 0.5408], ["Si", 0.1667, 0.5, 0.4986], ["Si", 0.3333, 0.8333, 0.4986], ["Si", 0.1667, 1.0, 0.4986], ["Si", 0.3333, 0.3333, 0.4986], ["Si", 0.5, 0.6667, 0.4986], ["Si", 0.5, 0.1667, 0.4986], ["Si", 0.6667, 0.5, 0.4986], ["Si", 0.8333, 0.8333, 0.4986], ["Si", 0.6667, 1.0, 0.4986], ["Si", 0.8333, 0.3333, 0.4986], ["Si", 0.0, 0.6667, 0.4986], ["Si", 0.0, 0.1667, 0.4986], ["C", 0.1667, 0.6667, 0.4845], ["C", 0.3333, 0.0, 0.4845], ["C", 0.1667, 0.1667, 0.4845], ["C", 0.3333, 0.5, 0.4845], ["C", 0.5, 0.8333, 0.4845], ["C", 0.5, 0.3333, 0.4845], ["C", 0.6667, 0.6667, 0.4845], ["C", 0.8333, 0.0, 0.4845], ["C", 0.6667, 0.1667, 0.4845], ["C", 0.8333, 0.5, 0.4845], ["C", 0.0, 0.8333, 0.4845], ["C", 0.0, 0.3333, 0.4845], ["Si", 0.1667, 0.6667, 0.4424], ["Si", 0.3333, 0.0, 0.4424], ["Si", 0.1667, 0.1667, 0.4424], ["Si", 0.3333, 0.5, 0.4424], ["Si", 0.5, 0.8333, 0.4424], ["Si", 0.5, 0.3333, 0.4424], ["Si", 0.6667, 0.6667, 0.4424], ["Si", 0.8333, 0.0, 0.4424], ["Si", 0.6667, 0.1667, 0.4424], ["Si", 0.8333, 0.5, 0.4424], ["Si", 0.0, 0.8333, 0.4424], ["Si", 0.0, 0.3333, 0.4424], ["C", 1.0, 0.5, 0.4285], ["C", 0.1667, 0.8333, 0.4285], ["C", 0.0, 0.0, 0.4285], ["C", 0.1667, 0.3333, 0.4285], ["C", 0.3333, 0.6667, 0.4285], ["C", 0.3333, 0.1667, 0.4285], ["C", 0.5, 0.5, 0.4285], ["C", 0.6667, 0.8333, 0.4285], ["C", 0.5, 1.0, 0.4285], ["C", 0.6667, 0.3333, 0.4285], ["C", 0.8333, 0.6667, 0.4285], ["C", 0.8333, 0.1667, 0.4285], ["Si", 1.0, 0.5, 0.3863], ["Si", 0.1667, 0.8333, 0.3863], ["Si", 0.0, 0.0, 0.3863], ["Si", 0.1667, 0.3333, 0.3863], ["Si", 0.3333, 0.6667, 0.3863], ["Si", 0.3333, 0.1667, 0.3863], ["Si", 0.5, 0.5, 0.3863], ["Si", 0.6667, 0.8333, 0.3863], ["Si", 0.5, 1.0, 0.3863], ["Si", 0.6667, 0.3333, 0.3863], ["Si", 0.8333, 0.6667, 0.3863], ["Si", 0.8333, 0.1667, 0.3863], ["C", 0.1667, 0.6667, 0.3723], ["C", 0.3333, 0.0, 0.3723], ["C", 0.1667, 0.1667, 0.3723], ["C", 0.3333, 0.5, 0.3723], ["C", 0.5, 0.8333, 0.3723], ["C", 0.5, 0.3333, 0.3723], ["C", 0.6667, 0.6667, 0.3723], ["C", 0.8333, 0.0, 0.3723], ["C", 0.6667, 0.1667, 0.3723], ["C", 0.8333, 0.5, 0.3723], ["C", 0.0, 0.8333, 0.3723], ["C", 0.0, 0.3333, 0.3723], ["H", 0.1667, 0.6667, 0.3484], ["H", 0.3333, 0.0, 0.3484], ["H", 0.1667, 0.1667, 0.3484], ["H", 0.3333, 0.5, 0.3484], ["H", 0.5, 0.8333, 0.3484], ["H", 0.5, 0.3333, 0.3484], ["H", 0.6667, 0.6667, 0.3484], ["H", 0.8333, 0.0, 0.3484], ["H", 0.6667, 0.1667, 0.3484], ["H", 0.8333, 0.5, 0.3484], ["H", 0.0, 0.8333, 0.3484], ["H", 0.0, 0.3333, 0.3484], ["Si", 0.0018, 0.5029, 0.0002], ["Si", 0.1667, 0.8369, 0.0013], ["Si", 0.0005, 0.003, 0.9995], ["Si", 0.1676, 0.3371, 0.0006], ["Si", 0.3321, 0.6682, 0.0008], ["Si", 0.3319, 0.1673, 0.9996], ["Si", 0.5009, 0.5044, 0.9994], ["Si", 0.6622, 0.8333, 0.9993], ["Si", 0.5011, 0.0039, 0.001], ["Si", 0.6665, 0.3334, 0.9987], ["Si", 0.8336, 0.6728, 0.9999], ["Si", 0.8342, 0.1723, 0.9992], ["C", 0.1669, 0.6694, 0.0144], ["C", 0.3341, 0.0031, 0.0143], ["C", 0.1664, 0.1698, 0.0137], ["C", 0.334, 0.5024, 0.0139], ["C", 0.4984, 0.835, 0.0141], ["C", 0.4996, 0.3361, 0.0126], ["C", 0.666, 0.669, 0.0139], ["C", 0.8317, 0.0018, 0.0122], ["C", 0.6678, 0.1689, 0.0143], ["C", 0.8337, 0.5035, 0.0126], ["C", 0.0002, 0.837, 0.0142], ["C", 0.001, 0.3358, 0.014], ["Si", 0.1667, 0.6671, 0.0564], ["Si", 0.3336, 0.0008, 0.0563], ["Si", 0.1665, 0.1671, 0.056], ["Si", 0.3335, 0.5002, 0.0562], ["Si", 0.4998, 0.8336, 0.0562], ["Si", 0.5, 0.3339, 0.0554], ["Si", 0.6665, 0.6669, 0.056], ["Si", 0.8327, 0.0001, 0.0554], ["Si", 0.667, 0.1671, 0.056], ["Si", 0.8332, 0.5005, 0.0555], ["Si", 0.9998, 0.8339, 0.0562], ["Si", 0.9999, 0.3334, 0.0561], ["C", 0.1667, 0.5, 0.07], ["C", 0.3333, 0.8333, 0.07], ["C", 0.1667, 1.0, 0.07], ["C", 0.3333, 0.3333, 0.07], ["C", 0.5, 0.6667, 0.07], ["C", 0.5, 0.1667, 0.07], ["C", 0.6667, 0.5, 0.07], ["C", 0.8333, 0.8333, 0.07], ["C", 0.6667, 1.0, 0.07], ["C", 0.8333, 0.3333, 0.07], ["C", 0.0, 0.6667, 0.07], ["C", 0.0, 0.1667, 0.07], ["Si", 0.1667, 0.5, 0.1122], ["Si", 0.3333, 0.8333, 0.1122], ["Si", 0.1667, 1.0, 0.1122], ["Si", 0.3333, 0.3333, 0.1122], ["Si", 0.5, 0.6667, 0.1122], ["Si", 0.5, 0.1667, 0.1122], ["Si", 0.6667, 0.5, 0.1122], ["Si", 0.8333, 0.8333, 0.1122], ["Si", 0.6667, 1.0, 0.1122], ["Si", 0.8333, 0.3333, 0.1122], ["Si", 0.0, 0.6667, 0.1122], ["Si", 0.0, 0.1667, 0.1122], ["C", 0.1667, 0.6667, 0.1263], ["C", 0.3333, 0.0, 0.1263], ["C", 0.1667, 0.1667, 0.1263], ["C", 0.3333, 0.5, 0.1263], ["C", 0.5, 0.8333, 0.1263], ["C", 0.5, 0.3333, 0.1263], ["C", 0.6667, 0.6667, 0.1263], ["C", 0.8333, 0.0, 0.1263], ["C", 0.6667, 0.1667, 0.1263], ["C", 0.8333, 0.5, 0.1263], ["C", 0.0, 0.8333, 0.1263], ["C", 0.0, 0.3333, 0.1263], ["Si", 0.1667, 0.6667, 0.1684], ["Si", 0.3333, 0.0, 0.1684], ["Si", 0.1667, 0.1667, 0.1684], ["Si", 0.3333, 0.5, 0.1684], ["Si", 0.5, 0.8333, 0.1684], ["Si", 0.5, 0.3333, 0.1684], ["Si", 0.6667, 0.6667, 0.1684], ["Si", 0.8333, 0.0, 0.1684], ["Si", 0.6667, 0.1667, 0.1684], ["Si", 0.8333, 0.5, 0.1684], ["Si", 0.0, 0.8333, 0.1684], ["Si", 0.0, 0.3333, 0.1684], ["C", 1.0, 0.5, 0.1823], ["C", 0.1667, 0.8333, 0.1823], ["C", 0.0, 0.0, 0.1823], ["C", 0.1667, 0.3333, 0.1823], ["C", 0.3333, 0.6667, 0.1823], ["C", 0.3333, 0.1667, 0.1823], ["C", 0.5, 0.5, 0.1823], ["C", 0.6667, 0.8333, 0.1823], ["C", 0.5, 1.0, 0.1823], ["C", 0.6667, 0.3333, 0.1823], ["C", 0.8333, 0.6667, 0.1823], ["C", 0.8333, 0.1667, 0.1823], ["Si", 1.0, 0.5, 0.2245], ["Si", 0.1667, 0.8333, 0.2245], ["Si", 0.0, 0.0, 0.2245], ["Si", 0.1667, 0.3333, 0.2245], ["Si", 0.3333, 0.6667, 0.2245], ["Si", 0.3333, 0.1667, 0.2245], ["Si", 0.5, 0.5, 0.2245], ["Si", 0.6667, 0.8333, 0.2245], ["Si", 0.5, 1.0, 0.2245], ["Si", 0.6667, 0.3333, 0.2245], ["Si", 0.8333, 0.6667, 0.2245], ["Si", 0.8333, 0.1667, 0.2245], ["C", 0.1667, 0.6667, 0.2385], ["C", 0.3333, 0.0, 0.2385], ["C", 0.1667, 0.1667, 0.2385], ["C", 0.3333, 0.5, 0.2385], ["C", 0.5, 0.8333, 0.2385], ["C", 0.5, 0.3333, 0.2385], ["C", 0.6667, 0.6667, 0.2385], ["C", 0.8333, 0.0, 0.2385], ["C", 0.6667, 0.1667, 0.2385], ["C", 0.8333, 0.5, 0.2385], ["C", 0.0, 0.8333, 0.2385], ["C", 0.0, 0.3333, 0.2385], ["H", 0.1667, 0.6667, 0.2624], ["H", 0.3333, 0.0, 0.2624], ["H", 0.1667, 0.1667, 0.2624], ["H", 0.3333, 0.5, 0.2624], ["H", 0.5, 0.8333, 0.2624], ["H", 0.5, 0.3333, 0.2624], ["H", 0.6667, 0.6667, 0.2624], ["H", 0.8333, 0.0, 0.2624], ["H", 0.6667, 0.1667, 0.2624], ["H", 0.8333, 0.5, 0.2624], ["H", 0.0, 0.8333, 0.2624], ["H", 0.0, 0.3333, 0.2624], ["Ga", 0.536, 0.7851, 0.7296], ["Ga", 0.964, 0.0952, 0.7903], ["O", 0.3783, 0.8733, 0.8028], ["O", 0.9881, 0.6727, 0.7021], ["Ga", 0.8965, 0.5851, 0.8293], ["Ga", 0.3276, 0.0122, 0.9334], ["O", 0.8933, 0.7372, 0.7623], ["O", 0.6368, 0.8153, 0.9627], ["O", 0.674, 0.8255, 0.6476], ["O", 0.5019, 0.4943, 0.6471], ["Ga", 0.9903, 0.3415, 0.9373], ["O", 0.6927, 0.488, 0.7004], ["O", 0.8313, 0.6975, 0.9635], ["O", 0.2893, 0.551, 0.8044], ["O", 0.6275, 0.168, 0.6995], ["O", 0.6705, 0.5181, 0.9131], ["Sn", 0.0827, 0.8748, 0.6786], ["O", 0.329, 0.8419, 0.9215], ["O", 0.0234, 0.5071, 0.9637], ["Ga", 0.2004, 0.1291, 0.7383], ["O", 0.5411, 0.8677, 0.6931], ["O", 0.6084, 0.7761, 0.8076], ["O", 0.8148, 0.1549, 0.6479], ["O", 0.4993, 0.5928, 0.7055], ["Ga", 0.4986, 0.8498, 0.9387], ["Sn", 0.8416, 0.481, 0.674], ["O", 0.8921, 0.9141, 0.8069], ["Ga", 0.3573, 0.8127, 0.6734], ["Ga", 0.3562, 0.1939, 0.8431], ["Ga", 0.0542, 0.2081, 0.8744], ["Ga", 0.7379, 0.7391, 0.7848], ["O", 0.2008, 0.2269, 0.8482], ["O", 0.8063, 0.1074, 0.8074], ["Ga", 0.988, 0.851, 0.9352], ["O", 0.3312, 0.3435, 0.9174], ["Ga", 0.7623, 0.9513, 0.8968], ["O", 0.7396, 0.6168, 0.8263], ["Ga", 0.6935, 0.0445, 0.6773], ["O", 0.6649, 0.322, 0.9631], ["O", 0.311, 0.0146, 0.8506], ["O", 0.5085, 0.1923, 0.7619], ["O", 0.1596, 0.0087, 0.9173], ["O", 0.6545, 0.0102, 0.9182], ["Ga", 0.2351, 0.4631, 0.7669], ["Ga", 0.9706, 0.2789, 0.7242], ["O", 0.4757, 0.6749, 0.9142], ["O", 0.3947, 0.6588, 0.7554], ["O", 0.0664, 0.9814, 0.7135], ["O", 0.1732, 0.3435, 0.9627], ["Ga", 0.7724, 0.6278, 0.73], ["O", 0.165, 0.8098, 0.6461], ["O", 0.2175, 0.0195, 0.7711], ["O", 0.3627, 0.2312, 0.7088], ["O", 0.3282, 0.6637, 0.9633], ["O", 0.3332, 0.1632, 0.6473], ["Ga", 0.3365, 0.5056, 0.9375], ["Ga", 0.7521, 0.9403, 0.8314], ["O", 0.6649, 0.329, 0.6488], ["Ga", 0.1693, 0.1725, 0.938], ["O", 0.0882, 0.3857, 0.8583], ["O", 0.2355, 0.6434, 0.6964], ["O", 0.0032, 0.5054, 0.6461], ["Ga", 0.364, 0.9623, 0.7658], ["Ga", 0.258, 0.8416, 0.8354], ["Sn", 0.4544, 0.1501, 0.6778], ["O", 0.0716, 0.7521, 0.8168], ["O", 0.0799, 0.2988, 0.7972], ["Ga", 0.4485, 0.6976, 0.8728], ["O", 0.0125, 0.0088, 0.9628], ["Ga", 0.6704, 0.6713, 0.9391], ["O", 0.1651, 0.353, 0.6474], ["Ga", 0.1375, 0.4681, 0.6733], ["Ga", 0.4946, 0.3554, 0.7713], ["O", 0.6335, 0.5447, 0.7625], ["Ga", 0.233, 0.4052, 0.8316], ["Ga", 0.356, 0.404, 0.7097], ["O", 0.4967, 0.0006, 0.6486], ["O", 0.4974, 0.1686, 0.9169], ["Ga", 0.1609, 0.682, 0.9401], ["O", 0.1646, 0.8355, 0.9647], ["O", 0.504, 0.005, 0.9641], ["O", 0.5013, 0.5237, 0.9622], ["O", 0.8356, 0.3429, 0.9151], ["O", 0.0315, 0.2063, 0.9152], ["O", 0.4196, 0.5328, 0.8534], ["O", 0.1651, 0.3543, 0.7061], ["Ga", 0.8774, 0.9544, 0.7233], ["O", 0.8515, 0.4312, 0.8066], ["O", 0.0791, 0.4652, 0.7503], ["Ga", 0.6363, 0.1497, 0.741], ["O", 0.1899, 0.7767, 0.7542], ["O", 0.8024, 0.7755, 0.7014], ["O", 0.9525, 0.4048, 0.6973], ["O", 0.3019, 0.9464, 0.6927], ["O", 0.8218, 0.6445, 0.6482], ["O", 0.9397, 0.5545, 0.8685], ["Ga", 0.1079, 0.5476, 0.8764], ["Ga", 0.845, 0.5199, 0.9072], ["O", 0.4417, 0.3411, 0.8116], ["O", 0.8232, 0.2439, 0.7539], ["O", 0.6257, 0.8543, 0.8651], ["O", 0.5132, 0.334, 0.866], ["O", 0.8403, 0.0897, 0.7063], ["O", 0.0156, 0.1176, 0.7507], ["O", 0.335, 0.6702, 0.6461], ["O", 0.5174, 0.9542, 0.749], ["O", 0.8837, 0.0468, 0.8651], ["O", 0.8137, 0.8266, 0.9152], ["Ga", 0.8936, 0.3026, 0.7931], ["O", 0.7154, 0.8422, 0.7494], ["Ga", 0.499, 0.3386, 0.9076], ["Ga", 0.1139, 0.6271, 0.7264], ["Ga", 0.5592, 0.4892, 0.8399], ["O", 0.3155, 0.1518, 0.9631], ["O", 0.841, 0.1948, 0.9627], ["Sn", 0.6468, 0.6541, 0.6714], ["Ga", 0.6694, 0.1856, 0.9368], ["Ga", 0.0735, 0.8197, 0.7776], ["O", 0.319, 0.3448, 0.7541], ["Ga", 0.4327, 0.738, 0.7932], ["O", 0.0035, 0.6894, 0.9203], ["O", 0.0097, 0.9705, 0.6498], ["O", 0.1551, 0.5207, 0.9157], ["O", 0.2777, 0.7059, 0.8607]]}, "definitions": "The barrier for holes is the channel's valence edge less the insulator's, and that for electrons is the insulator's conduction edge less the channel's. By our own rule, the glass's valence edge passes over one filled level for every 20 anions, which in oxides usually puts it 0.2 to 0.7 eV under the highest, and with nitrogen can put it further. Its conduction edge passes over up to as many empty levels that are spread over fewer than ten atoms.", "run_times": ["r²SCAN and HSE06 on the channel's crystal (8 atoms): 8 s on 16 vCPUs (Intel Xeon).", "melt, quench and vibrations of the glass with PET-MAD, 6 runs (125 atoms): 1,411 to 2,891 s each on 4 vCPUs (AMD EPYC, Intel Xeon).", "r²SCAN relaxation of the glass in the DFT code, 6 runs (125 atoms): 175 to 700 s each on 16 vCPUs (Intel Xeon).", "levels of the glass in the DFT code, once with HSE06 and twice with dielectric-dependent PBE0, 6 runs (125 atoms): 685 to 1,066 s each on 16 vCPUs (Intel Xeon).", "melt and quench of the insulator on the channel with PET-MAD, 10 runs (292 atoms): 824 to 1,701 s each on 16 vCPUs (AMD EPYC, Intel Xeon).", "r²SCAN relaxation of the stack in the DFT code, 10 runs (388 atoms): 223 to 685 s each on 16 vCPUs (Intel Xeon)."]}